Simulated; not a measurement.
{"formula": "MoCoIr2", "space_group": "Amm2", "property": "Mössbauer parameters", "of": {"nucleus": "193Ir"}, "method": {"name": "r²SCAN", "program": "dft", "known_error": "These runs use the DFT code's usual PAW data, as the ground state did."}, "notes": ["The hyperfine field rests on the calculated magnetic order, leaves out its orbital and dipolar parts, which can be as large, and isn't given as a value. It has hardly been tested at this nucleus, and may be several times off.", "Spin–orbit coupling is left out, which can move the gradients at and beside Ir. In our tests it moved some heavy elements' by next to nothing, and Bi's in Bi₂Se₃ by over half.", "The gradients are those of the magnetic state, whose order, uneven filling of the orbitals or slight distortion can give a site a gradient or an asymmetry that the structure's symmetry forbids.", "The remaining notes are on the crystal's structure and ground state.", "r²SCAN puts the magnetic metals Cr, Fe and Co too low in energy beside many of their compounds, so one that has been made can seem unstable, most of all where that element is among its competing phases.", "r²SCAN can give a metal moments that are too large, or that the real one lacks, and can choose the wrong order."], "caution": "Some of these results are doubtful; see the notes after them.", "values": {"sites": {"Ir1": {"isomer_shift_mm_per_s": 0.88, "quadrupole_splitting_mm_per_s": -1.41, "Vzz_1e21_V_per_m2": -9.12, "asymmetry": 0.15, "Vzz_axis": "along a", "contact_hyperfine_field_T": null}, "Ir2": {"isomer_shift_mm_per_s": 0.92, "quadrupole_splitting_mm_per_s": -0.52, "Vzz_1e21_V_per_m2": -3.39, "asymmetry": 0.05, "Vzz_axis": "along b (towards a neighbouring Mo)", "contact_hyperfine_field_T": null}, "Ir3": {"isomer_shift_mm_per_s": 1.0, "quadrupole_splitting_mm_per_s": -0.62, "Vzz_1e21_V_per_m2": -3.72, "asymmetry": 0.68, "Vzz_axis": "along a", "contact_hyperfine_field_T": null}}, "mean_isomer_shift_mm_per_s": 0.95}, "structure": {"cell": {"a": 4.307, "b": 5.437, "c": 9.343}, "sites": [["Mo", "2a", 0, 0, 0], ["Mo", "2b", 0.5, 0, 0.3296], ["Co", "4d", 0, 0.2479, 0.2485], ["Ir", "2a", 0, 0, 0.4976], ["Ir", "2b", 0.5, 0, 0.8333], ["Ir", "4e", 0.5, 0.2501, 0.5893]], "relaxed_in": "r²SCAN", "starting_structure": "a calculated one from the Open Quantum Materials Database"}, "ground_state": {"method": "r²SCAN", "program": "dft", "energy_above_hull_meV_per_atom": 43, "magnetic_order": "antiferromagnetic"}, "notes_on_the_results": {"notes": ["The parameters are for atoms at rest. Velocities are for the γ ray of 73 keV. The splitting has the sign of eQVzz, for the ground level's tabulated quadrupole moment Q of +751 mb (Stone, IAEA, INDC(NDS)-0833, 2021). A site's number counts its element's sites in the structure's order.", "At Ir1 the calculation gives a contact hyperfine field of size 13.4 T.", "At Ir2, a coarser mesh of k-points changes the quadrupole splitting by 0.05 mm/s.", "At Ir2 the calculation gives a contact hyperfine field of size 8.3 T.", "At Ir3, a coarser mesh of k-points changes the quadrupole splitting by 0.03 mm/s.", "At Ir3 the calculation gives a contact hyperfine field of size 3.2 T.", "By Löwdin's projections in the DFT code, Ir1's d orbitals hold 7.91 electrons, and dxy + dx²−y² − (dxz + dyz)/2 − dz² is +0.08, with z along the axis of Vzz; Ir2's d orbitals hold 7.92 electrons, and dxy + dx²−y² − (dxz + dyz)/2 − dz² is −0.02, with z along the axis of Vzz; Ir3's d orbitals hold 7.87 electrons, and dxy + dx²−y² − (dxz + dyz)/2 − dz² is −0.03, with z along the axis of Vzz. These counts move charge from anions to cations, so they compare only between sites with like neighbours, and to about 0.03 electron. A positive imbalance makes Vzz more positive, but uneven p orbitals, which aren't counted, often outweigh it.", "The isomer shift is against Ir metal, from the density at the nucleus by a straight line that is fitted to the measured shifts of 7 sites. So few sites make the known error itself unsure, and five of them are complex ions, which we calculated in salts of our own choice."]}, "run_times": {"this_property": ["r²SCAN single point with electric field gradients (16 atoms, 880 k-points, spin-polarised): 98 s on 16 vCPUs (Intel Xeon).", "r²SCAN single point with electric field gradients on a coarser k-mesh as a check (16 atoms, 392 k-points, spin-polarised): 75 s on 16 vCPUs (Intel Xeon).", "r²SCAN single point (16 atoms, 432 k-points, spin-polarised): 2.1 min on 16 vCPUs (Intel Xeon).", "Together these used 79 vCPU-minutes."]}}